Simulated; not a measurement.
{"property": "formation energy and charge levels of a defect in a 2D semiconductor or insulator", "host": "monolayer MoS₂ (2H)", "formula": "MoS2", "defect": "I on a site of S", "symbol": "I_S", "series": ["Atoms on a site of S, in monolayer MoS₂, with what is put in changing", "Monolayers with I on the site of an anion, with the host changing", "I_S in monolayer MoS₂, with the biaxial strain changing"], "method": "Plane-wave PAW DFT in our DFT code, on a free-standing monolayer that repeats only in its plane, with no symmetry and no vibrations. r²SCAN+rVV10 made 65 rough relaxations in a cell of 48 sites at one k-point, from different sites, remade bonds, random moves and net spins, and from the lowest neutral shapes among 120 relaxations in the learned potential PET-MAD and in another. r²SCAN+rVV10 relaxed the lowest few at each charge in the main cell of 108 sites at Γ, and HSE06, which has no dispersion here, relaxed the lowest few of those, and each charge's shape at the next. r²SCAN+rVV10 also tried HSE06's lowest. rev-vdW-DF2 relaxed only r²SCAN+rVV10's lowest, or failing that HSE06's. Each of these three functionals has its own lattice, which is held. Forces were brought under 0.025 eV/Å. The charges from −2 to +2 were tried. The screened hybrid is a single point on HSE06's structure. It is r²SCAN with a share of exact exchange that follows the sheet's calculated screening, from 6% at short range to 100% at long range. Spin–orbit coupling is only in the values that name it, which are single points with any moment along the normal. Each listed charge's lowest state in the main cell was tested by our DFT code's search for lower electronic states. A charged cell is corrected to a lone defect by our own form of the dielectric-slab correction (after Komsa and others, Phys. Rev. X 4, 031044), with r²SCAN+rVV10's static polarisabilities and the far atoms' potentials.", "lab_check_and_known_error": "This kind missed its lab check for levels, sites and ionisation energies, and passed it for the type of doping. The levels were measured by tunnelling in Mo and W dichalcogenides on substrates, while these sheets are free, and are themselves uncertain by 0.1 to 0.35 eV. With spin–orbit shifts added, HSE06's one-electron levels missed 21 measured depths by 0.30 eV on average (14% of the gap, against a mark of 10%), mostly by being shallower, and ordered 87% of clearly different pairs rightly. Its charge transition levels missed 12 by 0.29 eV (15%), the screened hybrid's by 0.27 (14%), and both ordered only 55% rightly. HSE06 had the measured type of doping in 24 of 26 cases, and the site, shape or spin in 10 of 14, some of them measured on thicker crystals, and two hosts' ionisation energies missed by 3% on average. Before doubtful measurements were set aside those were 25 of 29, 10 of 15 and, for three hosts, 6%. No formation energy was checked against a measurement. In r²SCAN+rVV10, and mostly in Mo and W dichalcogenides, a cell about twice as large moved formation energies and levels by 0.02 eV on average (under 1% of the mean energy or gap), though a shallow carrier's can move by 0.2. In that functional VASP repeated 49 formation energies to 0.02 eV on average (0.7% of their mean size), and 99 levels to under 0.01 eV (0.3% of the gap). In 59 cases from across this kind, a search with three times the starts found an HSE06 state that was over 0.1 eV lower (4% of a typical gap) at 10 of 195 charges, by up to 0.85 eV, though at none in a Mo or W dichalcogenide.", "definitions": "A defect counts as named while its guests stay near their sites and no other atom leaves its own by most of a bond. Other defects of the same atoms, such as swaps, weren't searched in full. Charge transition levels are thermodynamic, between the lowest shapes and spins found at each charge, and include the weakly screened energy of charging a sheet in vacuum. Of the band gaps, only the screened hybrid's and G₀W₀'s have that energy too, so a level just beyond another method's edge (a negative depth) can be inside a free sheet's gap. The screened hybrid's depths can be a few tenths of an eV too large, as its gap is mostly wider than G₀W₀'s and lacks spin–orbit coupling. A substrate or a dielectric would narrow the gap, and make donors and acceptors shallower. A carrier spreads over the cell if its mean weight on the outer half of the atoms is over 60% of that on all. A charge that is only such a carrier isn't counted, and a method that doesn't hold a charge has no value for its levels. A defect that is positive at mid-gap acts as a donor, and one that is negative as an acceptor, while a neutral one may still be a deep trap. There two charges are given where a level lies within 0.1 eV, and a neutral defect's spread carrier counts as given up. The screening length is 2π times the in-plane polarisability. One-electron levels are Kohn–Sham eigenvalues above that method's valence band, aligned by the far atoms with no charge correction. They're among the ten bands on either side of the last filled one, less those that spread over the cell. Without spin or spin–orbit coupling each holds two electrons. HSE06's solid reservoirs have r²SCAN+rVV10's cells, which are scaled to its own minimum unless they hold layers, chains or molecules. In a limit that is rich in one of the host's elements, the monolayer sets the other's, and no further compound is considered. A method in which the monolayer is unstable against its elements has no such limits. Heights count from the bent sheet, and nearest atoms are in Å from the defect's middle, with z along the normal. Moments are Hirshfeld's. A small v is a vacancy.", "notes": ["At the charge +2, r²SCAN+rVV10 didn't hold a further hole at the defect.", "At the charge -2 an atom drifted away from the sheet in at least one method, so the levels and the stable charges leave it out.", "In HSE06 the charge -1 is stable over less than 0.15 eV, which is within the method's error."], "host_values": {"lattice_constants_Å": {"HSE06": [3.15], "r²SCAN+rVV10": [3.172], "rev-vdW-DF2": [3.17]}, "bonds_in_HSE06_Å": {"Mo–S": [2.39]}, "band_gap_eV": {"HSE06": 2.22, "screened hybrid": 2.75, "r²SCAN+rVV10": 1.77, "rev-vdW-DF2": 1.73, "r²SCAN+rVV10 with spin–orbit coupling": 1.73, "G₀W₀ from r²SCAN, on HSE06's structure": 2.49}, "valence_band_from_the_vacuum_eV": {"HSE06": -6.38, "screened hybrid": -6.66, "r²SCAN+rVV10": -6.16, "rev-vdW-DF2": -6.16, "r²SCAN+rVV10 with spin–orbit coupling": -6.12}, "static_screening_length_in_r²SCAN+rVV10_Å": 42.2, "formation_energy_eV_per_formula_unit": {"HSE06": -2.92, "r²SCAN+rVV10": -2.78, "rev-vdW-DF2": -2.68}}, "formation_energy_when_neutral_eV": {"from solid I (Cmce) and α-S": {"HSE06": 2.33, "r²SCAN+rVV10": 2.35, "rev-vdW-DF2": 2.36}, "on the two limits": "They are lower bounds, since a guest's own compounds with the host's elements may form first, which can raise them by several eV.", "Mo-rich, with I from solid I (Cmce)": {"HSE06": 0.87, "r²SCAN+rVV10": 0.97, "rev-vdW-DF2": 1.02}, "S-rich, with I from solid I (Cmce)": {"HSE06": 2.33, "r²SCAN+rVV10": 2.35, "rev-vdW-DF2": 2.36}}, "charge_with_the_Fermi_level_at_mid_gap": {"HSE06": "+1", "screened hybrid": "+1", "r²SCAN+rVV10": "+1", "rev-vdW-DF2": "+1"}, "charges_stable_within_the_gap": {"HSE06": [1, 0, -1], "screened hybrid": [1, 0, -1]}, "charge_transition_levels": [{"transition": "(+1/0)", "from_the_vacuum_eV": {"HSE06": -5.06, "screened hybrid": -5.08, "r²SCAN+rVV10": -5.09, "rev-vdW-DF2": -5.1, "r²SCAN+rVV10 with spin–orbit coupling": -5.09}, "above_the_valence_band_eV": {"HSE06": 1.32, "screened hybrid": 1.58, "r²SCAN+rVV10": 1.07, "rev-vdW-DF2": 1.06, "r²SCAN+rVV10 with spin–orbit coupling": 1.03}, "below_the_conduction_band_eV": {"HSE06": 0.9, "screened hybrid": 1.17, "r²SCAN+rVV10": 0.69, "rev-vdW-DF2": 0.67, "r²SCAN+rVV10 with spin–orbit coupling": 0.7}}, {"transition": "(0/-1)", "from_the_vacuum_eV": {"HSE06": -4.17, "screened hybrid": -4.2, "r²SCAN+rVV10": -4.23, "rev-vdW-DF2": -4.24, "r²SCAN+rVV10 with spin–orbit coupling": -4.23}, "above_the_valence_band_eV": {"HSE06": 2.21, "screened hybrid": 2.46, "r²SCAN+rVV10": 1.93, "rev-vdW-DF2": 1.92, "r²SCAN+rVV10 with spin–orbit coupling": 1.89}, "below_the_conduction_band_eV": {"HSE06": 0.02, "screened hybrid": 0.29, "r²SCAN+rVV10": -0.16, "rev-vdW-DF2": -0.19, "r²SCAN+rVV10 with spin–orbit coupling": -0.16}}], "agreement_of_the_methods": "HSE06, r²SCAN+rVV10 and rev-vdW-DF2 agree on the sign of the formation energy from the elements, and span 0.03 eV, or 1% of the largest. HSE06, screened hybrid, r²SCAN+rVV10 and rev-vdW-DF2 agree on its charge at mid-gap. From the vacuum, the 4 functionals' (+1/0) levels span 0.04 eV, or 2% of HSE06's gap. From the vacuum, the 4 functionals' (0/-1) levels span 0.07 eV, or 3% of HSE06's gap.", "states": [{"charge": 1, "method": "HSE06", "net_spin_μB": 0, "structure": "One I lies 0.50 Å outwards from a site of S, with 3 Mo at 2.74 Å.", "Bader_charges_e": ["I -0.12"], "one_electron_levels_in_the_gap_eV": {"HSE06": ["2.06 (×2): empty, 67% on Mo, 23% on S, 9% on I"], "r²SCAN+rVV10 with spin–orbit coupling": ["1.49 (×2): empty", "1.52 (×2): empty"]}, "charge_correction_eV": 0.81, "nearest_atoms": ["I 0.00 0.00 2.14", "Mo 0.00 -1.87 0.14", "Mo 1.62 0.93 0.14", "Mo -1.62 0.93 0.14", "S 0.00 0.00 -1.33", "S 1.62 -2.80 1.62", "S 3.23 0.00 1.62", "S -3.23 0.00 1.62", "S -1.62 -2.80 1.62", "S -1.61 2.80 1.62", "S 1.61 2.80 1.62"]}, {"charge": 0, "method": "HSE06", "net_spin_μB": 1, "structure": "One I lies 0.66 Å outwards and 0.10 Å sideways from a site of S, with 3 Mo at 2.80 (×2) and 3.02 Å.", "largest_moments_μB": ["Mo 0.64", "I 0.13", "Mo 0.12", "Mo 0.11", "Mo -0.06", "Mo -0.06"], "Bader_charges_e": ["I -0.21"], "one_electron_levels_in_the_gap_eV": {"HSE06": ["1.12: up, filled, 59% on Mo, 24% on S, 17% on I", "2.15: up, empty, 72% on Mo, 21% on S, 7% on I"], "r²SCAN+rVV10 with spin–orbit coupling": ["1.21: filled", "1.62: empty", "1.70: empty"]}, "nearest_atoms": ["I 0.00 0.00 2.28", "Mo 0.08 -1.81 0.15", "Mo -1.53 0.98 0.15", "Mo 1.73 1.00 0.01", "S 0.07 0.04 -1.36", "S 1.70 2.81 1.57", "S 3.28 0.06 1.57", "S -3.15 0.05 1.63", "S -1.53 -2.75 1.63", "S -1.52 2.85 1.62", "S 1.71 -2.74 1.62"]}, {"charge": -1, "method": "HSE06", "net_spin_μB": 2, "structure": "One I lies 0.75 Å outwards from a site of S, with 3 Mo at 2.96 (×2) and 2.98 Å.", "largest_moments_μB": ["Mo 0.61", "Mo 0.61", "Mo 0.59", "I 0.22", "Mo -0.10", "Mo -0.10", "Mo -0.10"], "Bader_charges_e": ["I -0.30"], "one_electron_levels_in_the_gap_eV": {"HSE06": ["1.40 (×2): up, filled, 61% on Mo, 24% on S, 15% on I", "0.08: down, filled, 59% on Mo, 41% on S"], "r²SCAN+rVV10 with spin–orbit coupling": ["0.08: filled", "1.38: filled", "1.42: filled"]}, "charge_correction_eV": 0.75, "nearest_atoms": ["I 0.00 0.00 2.35", "Mo 0.00 -1.88 0.07", "Mo 1.64 0.96 0.06", "Mo -1.64 0.96 0.06", "S 0.00 0.01 -1.39", "S -1.60 2.78 1.59", "S 1.60 2.78 1.59", "S -3.20 0.01 1.59", "S 3.20 0.01 1.59", "S 1.60 -2.77 1.59", "S -1.60 -2.77 1.59"], "next_states_found": [{"higher_by_eV": {"HSE06": 0.08}, "net_spin_μB": 0, "structure": "One I lies 0.90 Å outwards and 0.16 Å sideways from a site of S, with 3 Mo at 2.88 and 3.19 (×2) Å. Its moments are opposed (a broken-symmetry state), so this isn't a true gap between multiplets."}, {"higher_by_eV": {"HSE06": 0.25}, "net_spin_μB": 0, "structure": "One I lies 0.86 Å outwards and 0.24 Å sideways from a site of S, with 3 Mo at 2.85 (×2) and 3.36 Å."}]}], "run_times": ["r²SCAN+rVV10 single point in our DFT code (48 atoms): 16 s on 4 vCPUs (AMD EPYC).", "r²SCAN+rVV10 rough relaxations of the search, up to eight in turn, in our DFT code, 18 runs (48 atoms): 33 to 21,100 s each on 4 vCPUs (AMD EPYC, Intel Xeon).", "relaxations with a learned potential, and not DFT (48 atoms): 5 s on one shared H100.", "relaxations with the learned potential PET-MAD, and not DFT (48 atoms): 69 s on 16 vCPUs (AMD EPYC).", "r²SCAN+rVV10 single point in our DFT code, 5 runs (108 atoms): 25 to 65 s each on 16 vCPUs (AMD EPYC).", "r²SCAN+rVV10 relaxation in our DFT code, 7 runs (108 atoms): 37 to 4,882 s each on 16 vCPUs (AMD EPYC, Intel Xeon).", "HSE06 single point in our DFT code (108 atoms): 13 s on one H200.", "HSE06 relaxation in our DFT code, 6 runs (108 atoms): 12 to 20 s each on one H200.", "HSE06 relaxation in our DFT code, 4 runs (108 atoms): 14 to 24 s each on one H100.", "HSE06 search for a lower electronic state in our DFT code, 3 runs (108 atoms): 1,002 to 1,469 s each on 16 vCPUs (AMD EPYC).", "r²SCAN+rVV10 search for a lower electronic state in our DFT code, 4 runs (108 atoms): 176 to 1,599 s each on 16 vCPUs (AMD EPYC, Intel Xeon).", "screened hybrid single point in our DFT code (108 atoms): 22 s on one H200.", "screened hybrid single point with a search for a lower electronic state in our DFT code, 2 runs (108 atoms): 31 to 75 s each on one H200.", "rev-vdW-DF2 single point in our DFT code (108 atoms): 21 s on 16 vCPUs (AMD EPYC).", "rev-vdW-DF2 relaxation with a search for a lower electronic state in our DFT code, 3 runs (108 atoms): 52 to 178 s each on 16 vCPUs (AMD EPYC).", "r²SCAN+rVV10 spin–orbit single point in our DFT code (108 atoms): 10 s on one H200.", "r²SCAN+rVV10 spin–orbit single point with a search for a lower electronic state in our DFT code, 3 runs (108 atoms): 16 to 35 s each on one H100.", "screened hybrid single point with a search for a lower electronic state in our DFT code (108 atoms): 75 s on one H100."]}